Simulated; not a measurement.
{"material": "amorphous In₆₀Sn₁₄W₁₄Ga₁₂ oxide", "family": "amorphous oxide semiconductors", "design": {"base": "In", "second": "Ga", "second_percent": 12, "third": "W", "third_percent": 14, "fourth": "Sn", "fourth_percent": 14}, "nominal_atomic_percent": {"Ga": 4.32, "In": 21.58, "O": 64.03, "Sn": 5.04, "W": 5.04}, "method": "One cell of this glass, which learned potentials quenched from the melt and DFT then relaxed. One cell's values scatter about the glass's. Springs kept the hot anions from pairing. So fast a quench leaves more disorder than a real glass has, and the composition may really crystallise or unmix. VASP then calculated the cells in r²SCAN+rVV10 at one k-point, without spin. A cell counts as relaxed if no force is over 0.15 eV/Å. A learned potential proposes how the ions follow a strain or a field, and directions in which it slides are pinned. That can leave one cell's modulus a fifth too high. The moduli are Voigt's averages, an upper bound. Neighbours are counted within 1.32 times the cation's usual distance to its three nearest anions, and their means are over the cations. The mean bond length averages each kind of bond's median. The formation energy is from the elements' crystals and molecules, whose runs had their own cutoff and k-meshes, with no correction. The electrons' responses are plain r²SCAN's. The spectrum is of independent electrons on a finer mesh, with the empty bands raised by HSE06's shift. Tauc's line is fitted where α is 30,000 to 200,000 per cm, and no gap is given where it ends well below the cells' lowest transitions. The index is at 633 nm, from ε∞ in a finite field, with that spectrum's dispersion.", "check_against_measurements": {"summary": "Against measurements on dense films and bulk glasses of oxides and oxynitrides, this method's mean error, and its root-mean-square error in a change, were: density 1% low and 5% (45 cases); Young's modulus 18% low and 21% (29 cases); index 1% high and 3% (34 cases); dielectric constant κ 3% low and 37% (76 cases); Tauc gap 13% low and 23% (31 cases, and 1 with no value). Over amorphous materials of all sorts, they were 1% high and 2% for 50 bond lengths, and 1% high and 13% for 53 coordination numbers. No formation energy or thermal conductivity was compared.", "properties": {"density": {"bar": "met", "least_change_taken_as_resolved": "12%"}, "Young's modulus": {"bar": "missed, with an error in a change of 21% (23% among films), against a bar of 11% and 64% for predicting no change", "least_change_taken_as_resolved": "26%"}, "refractive index": {"bar": "missed, with an error in a change of 4.1% among films, against a bar of 3.5% and 19% for predicting no change", "least_change_taken_as_resolved": "7%"}, "dielectric constant κ": {"bar": "missed, with an error in a change of 37% (45% among films), against a bar of 15% and 90% for predicting no change", "least_change_taken_as_resolved": "57%"}, "mean bond length": {"bar": "missed, with an error in a change of 2.7% among films, against a bar of 2% and 22% for predicting no change", "least_change_taken_as_resolved": "4%"}, "mean coordination number": {"bar": "missed, with an error in a change of 13% (15% among films), against a bar of 10% and 69% for predicting no change", "least_change_taken_as_resolved": "17%"}}}, "atoms_in_the_cell": {"Ga": 4, "In": 22, "O": 64, "Sn": 5, "W": 5}, "density_g_per_cm3": 6.958, "youngs_modulus_gpa": 100.629, "mean_coordination": 5.75, "mean_bond_length_angstrom": 2.083, "formation_energy_ev_per_atom": -1.902, "bulk_modulus_gpa": 95.466, "shear_modulus_gpa": 37.993, "failures": [], "structure_from_the_learned_potential": {"cubic_cell_side_angstrom": 10.866, "positions_angstrom": {"Ga": [[5.352, 2.538, 10.801], [8.447, 9.596, 2.498], [2.474, 2.252, 1.546], [0.769, 1.481, 7.428]], "In": [[3.902, 8.559, 8.171], [0.059, 2.254, 10.236], [2.901, 10.005, 0.097], [7.307, 9.579, 7.522], [3.439, 7.159, 2.14], [8.423, 1.768, 7.996], [5.472, 3.947, 2.626], [6.228, 8.081, 4.093], [6.373, 1.736, 5.381], [5.758, 3.759, 7.966], [3.237, 1.879, 5.107], [0.247, 0.482, 2.445], [7.867, 4.696, 5.414], [6.133, 10.579, 10.235], [0.221, 7.8, 0.623], [8.624, 6.108, 2.596], [8.375, 2.411, 2.196], [9.621, 10.74, 5.587], [6.278, 7.632, 0.216], [9.363, 10.349, 10.59], [9.788, 7.168, 5.975], [0.525, 4.552, 1.713]], "O": [[4.823, 2.271, 6.8], [4.655, 6.739, 8.042], [8.971, 2.943, 9.608], [4.564, 6.015, 10.79], [2.194, 8.235, 0.846], [10.838, 0.483, 9.006], [5.204, 10.271, 8.021], [2.197, 9.389, 8.987], [7.047, 8.108, 9.064], [9.365, 9.084, 7.002], [9.5, 5.655, 4.51], [2.508, 8.202, 3.685], [3.717, 1.708, 2.865], [3.957, 0.893, 10.219], [0.69, 10.352, 6.497], [6.735, 8.127, 6.158], [2.205, 5.585, 9.234], [9.998, 1.697, 6.602], [1.633, 3.399, 0.189], [4.789, 0.479, 4.695], [1.055, 4.897, 3.821], [1.315, 2.589, 5.372], [4.767, 9.015, 10.414], [10.701, 4.644, 6.448], [7.426, 3.093, 6.654], [8.363, 6.029, 6.988], [4.152, 3.606, 9.418], [6.942, 5.139, 3.574], [2.568, 1.144, 7.14], [9.294, 4.129, 1.446], [1.689, 10.847, 4.072], [2.865, 8.928, 6.271], [5.826, 0.986, 1.12], [4.7, 3.501, 4.651], [7.643, 0.381, 6.309], [2.81, 5.2, 6.04], [4.594, 7.135, 4.984], [6.632, 2.101, 3.31], [5.81, 5.163, 6.321], [5.463, 7.558, 2.182], [10.297, 8.663, 9.805], [4.045, 3.424, 1.036], [6.093, 1.91, 9.174], [0.415, 7.114, 7.527], [9.463, 3.075, 4.131], [2.337, 5.563, 1.162], [10.198, 9.521, 1.597], [4.056, 10.013, 2.137], [0.102, 8.478, 4.802], [7.811, 6.32, 0.652], [9.662, 1.283, 0.918], [10.197, 5.422, 9.941], [10.587, 6.446, 1.963], [0.916, 2.57, 2.627], [6.87, 5.096, 9.081], [1.671, 0.661, 0.877], [6.543, 10.134, 3.313], [6.777, 3.508, 0.797], [3.919, 5.366, 3.262], [9.264, 0.159, 3.546], [0.813, 3.135, 8.441], [7.592, 9.576, 0.761], [7.941, 0.008, 9.142], [8.219, 8.03, 3.438]], "Sn": [[0.367, 9.156, 8.122], [4.175, 1.119, 8.272], [8.318, 4.661, 10.485], [6.603, 6.694, 7.698], [0.435, 5.169, 8.317]], "W": [[4.258, 5.379, 5.13], [0.108, 3.838, 4.837], [3.243, 4.887, 10.528], [1.75, 9.219, 4.912], [5.134, 0.354, 2.764]]}}, "structure_relaxed_by_dft": {"cubic_cell_side_angstrom": 10.843, "positions_angstrom": {"Ga": [[5.368, 2.526, 10.787], [8.444, 9.554, 2.504], [2.48, 2.243, 1.527], [0.769, 1.53, 7.372]], "In": [[3.896, 8.53, 8.159], [0.075, 2.231, 10.211], [2.888, 9.968, 0.097], [7.285, 9.562, 7.503], [3.424, 7.142, 2.14], [8.377, 1.778, 8.002], [5.452, 3.945, 2.634], [6.201, 8.047, 4.094], [6.335, 1.723, 5.38], [5.722, 3.763, 7.945], [3.192, 1.837, 5.067], [0.254, 0.474, 2.438], [7.851, 4.673, 5.4], [6.113, 10.539, 10.213], [0.207, 7.74, 0.582], [8.617, 6.091, 2.598], [8.357, 2.397, 2.195], [9.585, 10.747, 5.571], [6.264, 7.61, 0.225], [9.336, 10.314, 10.57], [9.764, 7.173, 5.941], [0.532, 4.539, 1.725]], "O": [[4.797, 2.263, 6.786], [4.651, 6.704, 8.045], [8.98, 2.956, 9.589], [4.593, 5.98, 10.779], [2.176, 8.198, 0.832], [10.812, 0.474, 8.965], [5.189, 10.257, 8.005], [2.189, 9.375, 8.969], [7.038, 8.091, 9.054], [9.336, 9.078, 6.972], [9.506, 5.619, 4.501], [2.533, 8.246, 3.66], [3.736, 1.699, 2.837], [3.968, 0.891, 10.218], [0.681, 10.348, 6.448], [6.687, 8.105, 6.158], [2.213, 5.608, 9.214], [9.942, 1.723, 6.595], [1.634, 3.392, 0.186], [4.765, 0.448, 4.68], [1.074, 4.878, 3.826], [1.289, 2.581, 5.414], [4.743, 8.97, 10.38], [10.662, 4.634, 6.455], [7.393, 3.086, 6.643], [8.347, 6.025, 6.955], [4.108, 3.575, 9.372], [6.923, 5.141, 3.572], [2.558, 1.109, 7.129], [9.288, 4.113, 1.443], [1.718, 0.038, 4.078], [2.843, 8.898, 6.274], [5.872, 0.983, 1.112], [4.648, 3.485, 4.643], [7.61, 0.377, 6.291], [2.779, 5.17, 6.066], [4.546, 7.122, 4.99], [6.609, 2.093, 3.312], [5.791, 5.151, 6.298], [5.454, 7.542, 2.184], [10.263, 8.639, 9.764], [4.049, 3.425, 1.027], [6.107, 1.924, 9.146], [0.422, 7.116, 7.493], [9.426, 3.069, 4.118], [2.332, 5.542, 1.151], [10.192, 9.483, 1.591], [4.071, 9.996, 2.083], [0.108, 8.464, 4.759], [7.82, 6.327, 0.652], [9.64, 1.273, 0.912], [10.183, 5.458, 9.919], [10.582, 6.435, 1.985], [0.928, 2.554, 2.639], [6.873, 5.076, 9.062], [1.657, 0.658, 0.851], [6.545, 10.096, 3.31], [6.775, 3.519, 0.806], [3.9, 5.357, 3.257], [9.24, 0.174, 3.529], [0.836, 3.15, 8.43], [7.575, 9.529, 0.768], [7.92, 0.006, 9.125], [8.218, 7.999, 3.478]], "Sn": [[0.364, 9.17, 8.095], [4.153, 1.126, 8.265], [8.315, 4.661, 10.469], [6.597, 6.672, 7.693], [0.452, 5.183, 8.299]], "W": [[4.223, 5.36, 5.142], [0.091, 3.839, 4.837], [3.251, 4.875, 10.5], [1.749, 9.228, 4.906], [5.148, 0.352, 2.753]]}}, "run_times": ["melt and quench on the learned potential PET-MAD-S 1.6 (with VASP's single points, to correct its pressure), 6 runs (100 atoms): 2,477 to 5,508 s each on 16 vCPUs (AMD EPYC, Intel Xeon).", "r²SCAN+rVV10 relaxation in VASP, 6 runs (100 atoms): 1,897 to 8,005 s each on 16 vCPUs (AMD EPYC, Intel Xeon).", "r²SCAN response to a field in VASP, 4 runs (100 atoms): 2,270 to 3,954 s each on 16 vCPUs (AMD EPYC).", "r²SCAN+rVV10 force constants in VASP, 4 runs (100 atoms): 1,380 to 2,241 s each on 16 vCPUs (AMD EPYC).", "r²SCAN+rVV10 elastic constants in VASP, 6 runs (100 atoms): 2,913 to 3,882 s each on 16 vCPUs (AMD EPYC).", "HSE06 levels in VASP, 4 runs (100 atoms): 266 to 400 s each on 16 vCPUs (AMD EPYC, Intel Xeon).", "r²SCAN optical spectrum in VASP, 4 runs (100 atoms): 1,119 to 4,329 s each on 16 vCPUs (AMD EPYC, Intel Xeon)."]}